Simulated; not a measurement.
{"formula": "Na3USb3Se8", "space_group": "R-3m", "property": "electric field gradients and quadrupole couplings", "method": {"name": "r²SCAN+rVV10", "program": "dft", "known_error": "In our tests on 74 crystals, none a known magnet or with a U, 83 quadrupole couplings lay typically 10% from the measured ones, but small ones can be far off, and in four salts with nearly degenerate d orbitals Fe's Mössbauer splittings were mostly 1.6 to 3 times too large."}, "notes": ["The gradients are for atoms at rest. Vzz is the tensor's principal value of largest size. A coupling is the size of eQVzz/h, for the isotope's tabulated quadrupole moment Q (Stone, IAEA, INDC(NDS)-0833, 2021). A site's number counts its element's sites in the structure's order.", "Spin–orbit coupling is left out, which can move the gradients at and beside U and Sb. In our tests it moved some heavy elements' by next to nothing, and Bi's in Bi₂Se₃ by over half.", "The remaining notes are on the crystal's structure and ground state.", "A partly filled 5f shell has several states in r²SCAN, and a calculation can end in one that is up to 0.1 eV per atom above the lowest, with another gap and another ranking of the magnetic orders.", "The ground state's moments on uranium are the spins alone, without the orbital moments that spin–orbit coupling brings. The real moments on uranium, and their order, may be quite different, or they may vanish.", "r²SCAN puts the filled 5f levels of uranium too high and the empty ones too low, so the real gap may be much wider than r²SCAN's.", "The ground state's band edges weren't searched for again with spin–orbit coupling, so its gap with that may be too wide. The ground state's two gaps alone don't show whether spin–orbit coupling has inverted the bands.", "With spin–orbit coupling a gap in r²SCAN+rVV10 is usually too narrow, unless the bands are inverted, so it needn't be nearer the real one than the gap without.", "r²SCAN+rVV10 can choose the wrong magnetic order, or give one to a crystal that really has none."], "caution": "The crystal's structure or ground state is in some doubt; see the notes after the results.", "structure": {"cell": {"a": 8.25, "c": 20.706}, "sites": [["Na", "9d", 0.5, 0, 0.5], ["U", "3a", 0, 0, 0], ["Sb", "9e", 0.5, 0, 0], ["Se", "6c", 0, 0, 0.2541], ["Se", "18h", 0.1653, 0.8347, 0.0768]], "relaxed_in": "r²SCAN+rVV10", "starting_structure": "a calculated one from the Alexandria database"}, "values": {"sites": {"Na": {"Vzz_1e21_V_per_m2": -0.156, "asymmetry": 0.46, "isotope": "23Na", "quadrupole_coupling_size_MHz": 0.392, "highest_NQR_line_MHz": 0.203}, "U": {"Vzz_1e21_V_per_m2": null}, "Sb": {"Vzz_1e21_V_per_m2": -3.03, "asymmetry": 0.71, "Vzz_axis": "at 47° to its shortest bond (to Se)", "isotope": "121Sb", "quadrupole_coupling_size_MHz": 39.8, "highest_NQR_line_MHz": 11.0}, "Se1": {"Vzz_1e21_V_per_m2": -0.87, "asymmetry": 0.13}, "Se2": {"Vzz_1e21_V_per_m2": -18.1, "asymmetry": 0.05}}}, "ground_state": {"method": "r²SCAN+rVV10", "program": "dft", "energy_above_hull_meV_per_atom": null, "magnetic_order": "antiferromagnetic", "kind_of_order_is_decided_in_this_method": false}, "notes_on_the_results": {"notes": ["In 10²¹ V/m², Vzz comes out as −7.21 (asymmetry 0.64) at U. That isn't given as a value, since the f shell may be partly filled, and this calculation can't be relied on for which of its orbitals are filled.", "By Löwdin's projections, Sb's p orbital along the axis of Vzz holds 0.79 electrons, and the two across it 0.77 each on average. These counts move charge from anions to cations, so they compare only between sites with like neighbours, and to about 0.03 electron. In our tests an imbalance of under 0.2 electron followed the gradient poorly.", "The gradients are those of the magnetic state, whose order, uneven filling of the orbitals or slight distortion can give a site a gradient or an asymmetry that the structure's symmetry forbids. Where it makes a site's atoms differ, the largest is given. Vzz runs from −3.03 to −2.15 at Sb and from −0.16 to −0.14 at Na. An NQR line leaves out the hyperfine field of that order, which would split it.", "The remaining notes are on the crystal's structure and ground state.", "The magnetic order is undecided, since the states that were compared may fill their orbitals differently.", "Two rougher runs on one structure, from the same starting spins, ended 20 meV per atom apart, probably in different states of the electrons, so the differences between the crystal's magnetic orders are in doubt.", "In its magnetic order, a distortion strains the crystal by up to 0.3%, which is averaged out in the structure that is given."]}, "run_times": {"this_property": ["r²SCAN+rVV10 single point with electric field gradients (30 atoms, 60 k-points, spin-polarised): 33 min on 16 vCPUs (Intel Xeon).", "r²SCAN+rVV10 single point (30 atoms, 60 k-points, spin-polarised): 17 min on 16 vCPUs (AMD EPYC).", "Together these used 13 vCPU-hours."]}}